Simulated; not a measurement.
{"formula": "Ca2InAlSe5", "space_group": "Cmc2_1", "property": "lattice thermal conductivity", "of": {"temperature_K": 600}, "method": {"name": "the phonons' Boltzmann equation with three-phonon, four-phonon and isotope scattering, and wave-like tunnelling between branches, on forces from r²SCAN+rVV10", "program": "The DFT code, phono3py 4.13 and FourPhonon 1.3, with our own scripts for the force constants", "known_error": "In our tests near 300 K, some in PBEsol, crystals that were too anharmonic for this method or had imaginary modes came out at 0.3 to 4 times the measured value."}, "notes": ["The crystal is taken as perfectly ordered, and any mixing of its elements on one kind of site, as in a solid solution, would usually lower the conductivity, and greatly if their masses differ widely.", "An element's sites are numbered in the order in which the structure lists them.", "Wavevectors q are in the reciprocal axes of the conventional cell. After ≡ comes the shortest equivalent one.", "The remaining notes are on the crystal's structure and ground state.", "The gap in r²SCAN+rVV10 is typically 20 to 30% too narrow, by our tests."], "caution": "Some of these results are doubtful; see the notes after them.", "structure": {"cell": {"a": 3.936, "b": 17.817, "c": 12.493}, "sites": [["Ca", "4a", 0, 0.1085, 0], ["Ca", "4a", 0, 0.1259, 0.3525], ["In", "4a", 0, 0.2141, 0.6382], ["Al", "4a", 0, 0.4402, 0.2378], ["Se", "4a", 0, 0.0447, 0.628], ["Se", "4a", 0, 0.2821, 0.9887], ["Se", "4a", 0, 0.3114, 0.2929], ["Se", "4a", 0, 0.3608, 0.6705], ["Se", "4a", 0, 0.5026, 0.4018]], "relaxed_in": "r²SCAN+rVV10", "starting_structure": "a calculated one from the Alexandria database"}, "values": {"conductivity_W_per_m_K": null}, "ground_state": {"method": "r²SCAN+rVV10", "program": "dft", "energy_above_hull_meV_per_atom": 36, "magnetic_order": "none"}, "notes_on_the_results": {"notes": ["The conductivity isn't settled, since at 600 K the calculated widths of its phonons are on average 8.3% of their frequencies, and we trust this perturbation theory only up to 8%. The fitted force constants give no imaginary phonon.", "The solution itself came to 0.63 W/(m K), as a mean over directions. That and the figures below may be far off, and count as no values. In our tests, crystals that were too anharmonic mostly came out at 0.4 to 0.9 times their measured conductivities, but CuI at 4 times. The force constants were fitted to the forces in 78 randomly displaced supercells, with Born charges found by perturbation theory with r²SCAN.", "By direction, the solution came to 1.00 W/(m K) along a, 0.41 along b and 0.48 along c.", "The heat capacity is 1.68 MJ/(m³ K). In displacements as large as classical thermal motion's, the cubic forces are 28% of the harmonic ones. The strongest bonds set that figure, which says little of a loosely held atom. Over all the modes, most of which carry little heat, the phonons' widths are on average 8.3% of their frequencies. Four-phonon collisions make 25% of the scattering of those that carry the heat.", "Half of the heat is carried by phonons below 48 cm⁻¹, and nine tenths below 168, in a spectrum that reaches 433 and whose widest gap runs from 225 to 322. Half is carried by free paths of over 1.6 nm, in modes that hold 2.8% of the heat capacity. Half is carried by phonons that are faster than 1.5 km/s, and half by those that live longer than 1.2 ps. These medians follow whichever modes still carry the heat, so more scattering can raise them. Those figures are of the mean over directions. In the worst one, half of the heat is carried by modes that hold 0.17% of the heat capacity, and the carriers' velocities have a median component that way of 1.3 km/s, and their lifetimes a median of 2.8 ps. In the best, those are 3.8%, 1.3 km/s and 0.94 ps.", "By frequency, in steps of 50 cm⁻¹ from zero, the shares of the heat are 51, 24, 13, 4, 2, 0 and 2%, with 4% above 350. By branch, counted from the lowest at each wavevector, the first 6 carry 18, 18, 12, 5, 4 and 3%, and the other 48 together 40%.", "These are the 8 modes with the largest shares of the heat on this mesh of 390 wavevectors, each with its number of equivalent wavevectors, its frequency, speed and lifetime, and their joint share: branch 3 at q = (1/13, 0, 0), ×2, 31 cm⁻¹, 4.4 km/s, 4.0 ps, 2.5%; branch 1 at q = (1/13, 0, 0), ×2, 14 cm⁻¹, 2.2 km/s, 15 ps, 2.4%; branch 2 at q = (1/13, 1/3, 1/5), ×8, 26 cm⁻¹, 2.2 km/s, 5.0 ps, 2.1%; branch 1 at q = (0, 0, 1/5), ×2, 11 cm⁻¹, 2.1 km/s, 18 ps, 1.9%; branch 2 at q = (0, 0, 1/5), ×2, 14 cm⁻¹, 2.5 km/s, 12 ps, 1.8%; branch 1 at q = (0, 1/3, 0), ×2, 13 cm⁻¹, 2.1 km/s, 13 ps, 1.7%; branch 2 at q = (1/13, 0, 1/5), ×4, 19 cm⁻¹, 2.1 km/s, 7.2 ps, 1.6%; branch 1 at q = (1/13, 0, 1/5), ×4, 18 cm⁻¹, 2.0 km/s, 7.8 ps, 1.6%. The modes nearest Γ also stand for the longer waves that the mesh misses, so their shares, and those of the lowest frequencies, depend on the mesh. The four-phonon rates are sampled at random, so the lifetime and share of a mode that is scattered mostly that way can be far off.", "It would be 21% higher without four-phonon scattering, the same with one isotope of each element, and 1% lower by relaxation times, which treat every collision as resisting the flow. Tunnelling between modes gives 49% of it, or 0.31 W/(m K), which is left out of the shares of the heat above. Our own correction for the longest sound waves, which phono3py's mesh samples poorly, gives 6% of the conductivity. In grains of 100 nm, whose walls scatter every phonon, it is 0.61 W/(m K), or 97% as much. That includes 0.31 W/(m K) of tunnelling, which was calculated again with the walls' scattering added to the modes' widths. Of the heat in those grains, tunnelling aside, half is carried below 52 cm⁻¹ and nine tenths below 176, and the lowest three branches carry 44%. With tunnelling, the conductivity within such a grain is 0.97 W/(m K) along a, 0.40 along b and 0.46 along c. Tunnelling isn't calculated again for the mean values without four-phonon scattering and with one isotope of each element, but is held at 0.31 W/(m K).", "By the fitted force constants, the lowest optical mode at Γ is 35 cm⁻¹, with 57% of its kinetic energy on Se (18% on Se4 and 17% on Se1), 28% on In and 12% on Ca; and the lowest mode of the waves that double the cell, at the zone-boundary point q = (1, 0, 0) ≡ (0, 1, 0), is 25 cm⁻¹, with 64% of its kinetic energy on Se (20% on Se4 and 18% on Se5) and 23% on Ca (14% on Ca1). Under 40 cm⁻¹ the fit can be off by tens of cm⁻¹, and can hide a weak instability. A mode can be low because its atoms are heavy, so these shares needn't show which atom is held most loosely.", "At 600 K its phonons are strongly damped. Heat then also shifts their frequencies, which is left out, and can change the value by a third or more.", "A separate calculation of its harmonic spectrum, by frozen waves, found no imaginary mode at its own wavevectors."]}, "run_times": {"this_property": ["Drawing of randomly displaced supercells: 2 s on 4 vCPUs (AMD EPYC).", "r²SCAN+rVV10 single point, 82 runs: from 11 s (54 atoms, 2×2×2 k-mesh) to 2.1 min (90 atoms, 12 k-points) on 16 vCPUs, summing to 44 min.", "r²SCAN DFPT permittivity and Born charges with their ground state (18 atoms, 40 k-points, 120-point k-mesh for the density and further k-points of its own for the field's response): 2.6 min on 16 vCPUs (Intel Xeon).", "phono3py and FourPhonon, phonon Boltzmann transport with three-phonon scattering and randomly sampled four-phonon processes, after a fit of force constants to given forces (18 atoms, 390 three-phonon q-points): 4.7 min on 16 vCPUs (AMD EPYC).", "Together these used 14 vCPU-hours."]}}